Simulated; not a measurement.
{"title": "First ligand exchange, on α-cristobalite SiO₂(101) with 4.9 single silanols per nm²: SiMe₃Cl binds at O–H and loses Cl as HCl, helped by one NMe₃ from the gas, which leaves bound to the hydrogen halide", "sort": "first ligand exchange", "process": "Steps of this sort occur in an inhibitor's adsorption for area-selective deposition. These molecules and this surface are one of many combinations that were calculated for comparison, and need not be a working process.", "equation": "O–H* + SiMe₃Cl + NMe₃ → O–SiMe₃* + NMe₃·HCl", "notation": "A star marks what is bound to the surface. Me is methyl. Energies from the gas include the helping molecule's own adsorption.", "surface": "α-cristobalite SiO₂(101) with 4.9 single silanols per nm²", "molecules": ["SiMe₃Cl, chlorotrimethylsilane", "NMe₃, trimethylamine"], "series": [{"series": "on α-cristobalite SiO₂(101) with 4.9 single silanols per nm²: a precursor of Si binds at O–H and loses Cl as HCl, helped by one NMe₃ from the gas, which leaves bound to the hydrogen halide", "what_changes": "the rest of the precursor", "here": "SiMe₃Cl"}, {"series": "on α-cristobalite SiO₂(101) with 4.9 single silanols per nm²: SiMe₃Cl binds at O–H and loses Cl as HCl, with or without a helper, whose own adsorption counts in energies from the gas", "what_changes": "the helping molecule", "here": "one NMe₃ from the gas, which leaves bound to the hydrogen halide"}], "method": {"slab": "The slab was cut from the bulk crystal, with two sheets of tetrahedra. Its lowest layers are held at the bulk's places, and their cut bonds are capped with H. Its top was annealed with the learned potential PET-MAD-S 1.6, and r²SCAN+rVV10 then chose among several forms. The cell has r²SCAN+rVV10's own lattice constants. For this record DFT relaxed all but the 40 held atoms of the slab's 112 (Si₃₂H₁₆O₆₄), in a periodic cell of 12.86 by 12.86 Å at 99° (1.63 nm²) that is 27.5 Å high.", "dft": "Plane-wave PAW DFT in our DFT code, with a cutoff of 540 eV (around which the plane waves fade out), the Γ point alone, Gaussian smearing of 0.01 eV and a dipole correction. Each gas is one molecule in a box, at the same cutoff. Structures were converged on r²SCAN+rVV10's own forces, to 0.03 eV/Å unless a doubt says otherwise, by our optimiser, in which a learned potential only chooses the next point. Each energy is then a single point with a search for lower electronic states, magnetic ones included. The values in HSE06-D3(BJ), rev-vdW-DF2, RPBE and ωB97M-V are such single points on r²SCAN+rVV10's structures, and not those methods' own minima or saddles. RPBE has no dispersion term, so can put a state that dispersion binds, as it does a large adsorbed molecule, far too high.", "search": "Paths were searched with the potential PET-MAD (PET-MAD-S 1.6, learned from r²SCAN without spin), with D3(BJ) added. From 2 choices of reacting atoms it relaxed 288 poses with the bonds half made, tried to climb from 36 of them to saddles, and drove the bonds from 20 other starts, and found 45 paths, repeats included. A second learned potential made 185 further searches for saddles and relaxed 200 poses of the adsorbed gas. 9 of the lowest paths were then tried in DFT. The record gives one that runs downhill from the gas if there is one, and otherwise the lowest, preferring those without side reactions. Each saddle has a negative curvature in DFT, and was followed down on both sides. A lower path, or another reaction altogether, may exist. Any barrier between the gas and the path's start wasn't searched for in DFT.", "clusters": "A value “on a cluster” is the slab's in ωB97M-V, plus the named method's less ωB97M-V's on C6H22ClNOSi2, which is cut from each structure around the reacting atoms, with H on its 3 cut bonds. A gas is its own cluster. Those runs are our DFT code's, all-electron and scalar-relativistic, with the functionals in x2c-TZVPPall with added diffuse functions, and with no counterpoise correction. CCSD(T) is on restricted Hartree–Fock orbitals, with a frozen core and frozen natural orbitals, in x2c-TZVPPall, and MP2 adds the step to x2c-QZVPPall with diffuse functions, without extrapolating. Whatever the cluster leaves out, such as most of a molecule's binding by dispersion, stays the hybrid's. As a test of the cut, the change from r²SCAN+rVV10 to ωB97M-V in the barrier differs by 0.02 eV between cluster and slab, or 2% of that value.", "zero_point_terms": "They are harmonic, from the vibrations of 12 atoms at and around the reacting bonds, with all the others held. Each is for r²SCAN+rVV10's own states, and needn't suit a method whose value is between others. None is given for a value whose free molecule isn't wholly among those atoms.", "warnings": "The optimiser's points go through the program's interface for dynamics, which can warn of a trajectory's energy whenever the search jumps to an unrelated structure. A real change of electronic state at a given structure shows against its single point, and is then listed as a doubt."}, "known_errors": ["This sort of step missed our check against measurements. Against 4 measured apparent activation energies, of silanes with silica's OH and of water with Al–CH₃, with zero-point terms added, r²SCAN+rVV10 was off by 0.27 eV on average (31% of their mean size), and too low in 2. On the same structures the error was 0.26 eV (30%) in HSE06-D3(BJ), 0.28 eV (33%) in rev-vdW-DF2, 0.48 eV (56%) in RPBE. Of 5 differences over 0.3 eV between those cases, r²SCAN+rVV10 had the right sign in 3, and was off by 0.45 eV (55%) on average. One reference was measured in supercritical CO₂, and one is our slope through two measured rates. No barrier of a metal precursor, or on a nitride, was checked. As a rough test of energies, one molecule's ligand exchanges in r²SCAN+rVV10 released this share of a whole cycle's measured heat, which includes the film's condensation: 72% for Al₂O₃.", "In 97 random steps of this kind, searched with one potential, a second search with twice the tries found a path more than 0.1 eV lower, or one with no barrier, in 16, where barriers averaged 0.9 eV. Three slower ones hadn't ended, and neither search can find a mechanism that wasn't among its routes.", "On our structures, mostly of non-metals, VASP's single points repeated 133 of r²SCAN+rVV10's barriers to 0.008 eV on average (1% of their mean size), and 159 reaction energies to 0.012 eV (1%). A finer k-mesh moved such values by under 0.01 eV on average (under 1%), and by 0.17 eV at most.", "Energies are electronic ones, extrapolated to no smearing, with no zero-point, thermal or entropy terms and no spin–orbit coupling. They hold for this slab and coverage, and the slab's size wasn't varied for this case."], "doubts": ["Some of these results are doubtful; see the notes after them."], "reacting_bonds": {"site_and_mechanism": "at an OH bonded to one Si, with that group's own hydrogen", "bonds_to_form": ["Si113–O105"], "bonds_to_break": ["O105–H109", "Si113–Cl126"], "pairs_that_the_search_drew_together": ["H109–N128", "H109–Cl126"]}, "outcome": "One saddle was found on the path.", "values": [{"quantity": "barrier"}, {"quantity": "saddle's energy from the gas"}, {"quantity": "reverse barrier"}, {"quantity": "adsorption energy", "definition": "The energy of the adsorbed complex less that of the reactants apart. It's negative where the gas binds, before it reacts. Only places near the reacting sites were searched.", "eV": {"r²SCAN+rVV10": -1.47, "CCSD(T) on a cluster": -1.44, "HSE06-D3(BJ)": -1.56, "rev-vdW-DF2": -1.39, "RPBE": -0.2, "ωB97M-V": -1.44}, "agreement": "The slab's 4 methods with dispersion agree on the sign, and span 0.17 eV, or 12% of r²SCAN+rVV10's value. RPBE, without dispersion, has the same sign as r²SCAN+rVV10."}, {"quantity": "reaction energy", "definition": "The energy of the products apart less that of the reactants apart. It's negative where the step releases energy. The surface after was relaxed from this path's end, and may not be in its lowest form.", "eV": {"r²SCAN+rVV10": -1.01, "CCSD(T) on a cluster": -0.95, "HSE06-D3(BJ)": -1.02, "rev-vdW-DF2": -0.93, "RPBE": -0.34, "ωB97M-V": -0.91}, "agreement": "The slab's 4 methods with dispersion agree on the sign, and span 0.11 eV, or 11% of r²SCAN+rVV10's value. RPBE, without dispersion, has the same sign as r²SCAN+rVV10."}, {"quantity": "reaction energy to the lowest product found", "definition": "The same equation's energy, to the lowest product of a separate search over sites and conformers, which a learned potential proposed and DFT relaxed. No path to that product was calculated. This case's series take this value. Its route or site, before it relaxed: at an OH bonded to one Si, with that group's own hydrogen, with NMe₃ taking the proton. In it O98 is bonded to Si74 and Si113; Si113 is bonded to O98, C118, C122 and C114.", "eV": {"r²SCAN+rVV10": -1.09, "HSE06-D3(BJ)": -1.11, "rev-vdW-DF2": -0.99, "RPBE": -0.31, "ωB97M-V": -0.99}, "agreement": "The slab's 4 methods with dispersion agree on the sign, and span 0.12 eV, or 11% of r²SCAN+rVV10's value. RPBE, without dispersion, has the same sign as r²SCAN+rVV10."}, {"quantity": "reaction energy before anything leaves", "definition": "The energy of the path's end less that of the reactants apart.", "eV": {"r²SCAN+rVV10": -1.42, "CCSD(T) on a cluster": -1.45, "HSE06-D3(BJ)": -1.5, "rev-vdW-DF2": -1.34, "RPBE": 0.19, "ωB97M-V": -1.41}, "agreement": "The slab's 4 methods with dispersion agree on the sign, and span 0.16 eV, or 11% of r²SCAN+rVV10's value. RPBE, without dispersion, has the opposite sign to r²SCAN+rVV10."}, {"quantity": "desorption energy of what leaves", "definition": "The energy of the products apart less that of the path's end. It includes the surface's relaxation afterwards, and no barrier to it was searched for.", "eV": {"r²SCAN+rVV10": 0.41, "CCSD(T) on a cluster": 0.49, "HSE06-D3(BJ)": 0.47, "rev-vdW-DF2": 0.41, "RPBE": -0.53, "ωB97M-V": 0.49}, "agreement": "The slab's 4 methods with dispersion agree on the sign, and span 0.08 eV, or 20% of r²SCAN+rVV10's value. RPBE, without dispersion, has the opposite sign to r²SCAN+rVV10."}], "notes": ["No rate is given, since the barrier or the vibrations that were calculated don't support one."], "states": {"about": "All of these are r²SCAN+rVV10's, unless a key names another method. An atom's number is its place in the cell, and a bonded neighbour is any atom within about 1.3 times the sum of the covalent radii, which at a saddle can be a mere contact. Energies count from the surface before the step, with any arriving gas far away. An imaginary wavenumber is from DFT's curvature along a direction that the optimiser's model gave, so its size is a lower limit. Stiff vibrations are the harmonic ones above 1300 cm⁻¹, of the atoms around the reacting bonds alone. A slab's gap and edges are those of the whole thin slab at its k-points, surface states and underside included, so they aren't the material's own. Where a molecule has no bound empty level, its LUMO is a state of its box. The dipole is the whole cell's, and is positive where its positive end is on top.", "in_order": [{"state": "the surface before the step", "is": "a minimum", "lengths_Å": {"O105–H109": 0.96}, "stiff_vibrations_per_cm": [3799], "bonded_neighbours_Å": {"O105": "H109 0.96, Si81 1.63", "H109": "O105 0.96"}, "bader_charges_e": {"O105": -1.45, "H109": 0.62}, "gap_eV": {"r²SCAN+rVV10": 6.72, "HSE06-D3(BJ)": 7.77}, "band_edges_from_the_vacuum_eV": {"r²SCAN+rVV10": {"highest_filled": -8.31, "lowest_empty": -1.59}, "HSE06-D3(BJ)": {"highest_filled": -9.17, "lowest_empty": -1.4}}, "dipole_e_Å": -0.08}, {"state": "the first arriving gas", "is": "a molecule of SiC₃H₉Cl", "lengths_Å": {"Si113–Cl126": 2.08}, "bonded_neighbours_Å": {"Si113": "C122 1.86, C118 1.86, C114 1.86, Cl126 2.08", "Cl126": "Si113 2.08"}, "bader_charges_e": {"Si113": 2.96, "Cl126": -0.81}, "homo_lumo_gap_eV": {"r²SCAN+rVV10": 7.09, "HSE06-D3(BJ)": 7.36}}, {"state": "the second arriving gas", "is": "a molecule of C₃H₉N", "bonded_neighbours_Å": {"N128": "C127 1.45, C130 1.45, C129 1.45"}, "bader_charges_e": {"N128": -1.03}, "homo_lumo_gap_eV": {"r²SCAN+rVV10": 4.96, "HSE06-D3(BJ)": 5.37}}, {"state": "the adsorbed complex", "is": "a minimum off the path, the lowest that was found with the gas whole, which may lie at another site", "energy_eV": -1.47, "lengths_Å": {"Si113–Cl126": 2.13, "N128–H101": 1.59, "Cl126–H111": 2.39}, "stiff_vibrations_per_cm": [3708], "bonded_neighbours_Å": {"H101": "O97 1.03", "H111": "O107 0.97", "Si113": "C118 1.85, C114 1.85, C122 1.86, Cl126 2.13", "Cl126": "Si113 2.13", "N128": "C130 1.46, C129 1.46, C127 1.46"}, "bader_charges_e": {"H101": 0.62, "H111": 0.62, "Si113": 2.94, "Cl126": -0.79, "N128": -1.06, "sum over the atoms from the gas": 0.14}, "gap_eV": {"r²SCAN+rVV10": 5.05, "HSE06-D3(BJ)": 5.82}, "dipole_e_Å": 0.64}, {"state": "the path's start", "is": "a minimum", "energy_eV": -1.28, "lengths_Å": {"Si113–O105": 3.66, "O105–H109": 0.97, "Si113–Cl126": 2.11, "H109–N128": 4.36, "H109–Cl126": 3.36}}, {"state": "the saddle", "is": "a saddle", "energy_eV": -0.28, "lengths_Å": {"Si113–O105": 2.02, "O105–H109": 0.99, "Si113–Cl126": 2.64, "H109–N128": 4.49, "H109–Cl126": 2.0}, "angles_deg": {"H109–O105–Si113": 101, "Cl126–Si113–O105": 70}, "imaginary_wavenumber_per_cm": 155, "stiff_vibrations_per_cm": [3233], "bonded_neighbours_Å": {"O105": "H109 0.99, Si81 1.66, Si113 2.02", "H109": "O105 0.99", "Si113": "C122 1.86, C114 1.87, C118 1.87, O105 2.02, Cl126 2.64", "Cl126": "Si113 2.64", "N128": "C129 1.46, C130 1.46, C127 1.46"}, "bader_charges_e": {"O105": -1.53, "H109": 0.64, "Si113": 2.9, "Cl126": -0.72, "N128": -1.06}, "gap_eV": {"r²SCAN+rVV10": 5.0, "HSE06-D3(BJ)": 5.88}, "dipole_e_Å": 0.26}, {"state": "the path's end", "is": "a minimum", "energy_eV": -1.42, "lengths_Å": {"Si113–O105": 1.7, "O105–H109": 1.89, "Si113–Cl126": 3.99, "H109–N128": 4.26, "H109–Cl126": 1.31}, "stiff_vibrations_per_cm": [2544], "bonded_neighbours_Å": {"O105": "Si81 1.63, Si113 1.70", "H109": "Cl126 1.31", "Si113": "O105 1.70, C114 1.86, C118 1.86, C122 1.86", "Cl126": "H109 1.31", "N128": "C129 1.46, C127 1.46, C130 1.46"}, "bader_charges_e": {"O105": -1.67, "H109": 0.39, "Si113": 3.04, "Cl126": -0.39, "N128": -1.06}, "gap_eV": {"r²SCAN+rVV10": 5.12, "HSE06-D3(BJ)": 5.95}, "dipole_e_Å": 0.48}, {"state": "the surface after the step", "is": "a minimum", "lengths_Å": {"Si113–O105": 1.67}, "bonded_neighbours_Å": {"O105": "Si81 1.60, Si113 1.67", "Si113": "O105 1.67, C114 1.86, C118 1.86, C122 1.86"}, "bader_charges_e": {"O105": -1.69, "Si113": 3.05}, "gap_eV": {"r²SCAN+rVV10": 5.94, "HSE06-D3(BJ)": 6.79}, "band_edges_from_the_vacuum_eV": {"r²SCAN+rVV10": {"highest_filled": -7.3, "lowest_empty": -1.36}, "HSE06-D3(BJ)": {"highest_filled": -7.97, "lowest_empty": -1.18}}, "dipole_e_Å": 0.13}, {"state": "the leaving gas", "is": "a molecule of C₃H₁₀NCl", "lengths_Å": {"H109–N128": 1.2, "H109–Cl126": 1.63}, "stiff_vibrations_per_cm": [1313, 1428, 1428], "bonded_neighbours_Å": {"H109": "N128 1.20, Cl126 1.63", "Cl126": "H109 1.63", "N128": "H109 1.20, C127 1.47, C130 1.47, C129 1.47"}, "bader_charges_e": {"H109": 0.48, "Cl126": -0.74, "N128": -1.07}, "homo_lumo_gap_eV": {"r²SCAN+rVV10": 5.3, "HSE06-D3(BJ)": 5.55}}]}, "structures": {"about": "Positions in Å of the reacting groups and the atoms that hold them, with the vacuum along +z. The slab is periodic in its plane, so two bonded atoms may be printed a cell apart. The minima and saddles are r²SCAN+rVV10's.", "the path's start": "Si81 5.08 12.24 12.76; O105 4.92 11.49 14.20; H109 4.91 10.52 14.18; Si113 3.22 11.44 17.43; C114 5.05 11.18 17.60; H115 5.49 12.01 18.16; H116 5.28 10.26 18.14; H117 5.53 11.15 16.62; C118 2.36 11.38 19.08; H119 2.70 12.21 19.71; H120 1.28 11.46 18.97; H121 2.58 10.45 19.61; C122 2.78 12.96 16.47; H123 1.69 13.09 16.43; H124 3.20 13.85 16.94; H125 3.17 12.89 15.46; Cl126 2.45 9.80 16.34; C127 3.63 5.94 15.74; N128 4.97 6.50 15.85; C129 5.14 7.23 17.11; C130 5.99 5.46 15.73; H131 2.89 6.74 15.81; H132 3.52 5.44 14.77; H133 3.43 5.20 16.53; H134 6.13 7.68 17.14; H135 5.02 6.57 17.98; H136 4.39 8.03 17.16; H137 5.84 4.90 14.82; H138 5.95 4.76 16.58; H139 6.99 5.91 15.70", "the saddle": "Si81 5.09 12.28 12.70; O105 5.00 11.57 14.20; H109 4.33 10.84 14.33; Si113 5.22 12.23 16.09; C114 7.06 12.03 15.84; H115 7.61 12.46 16.68; H116 7.31 10.96 15.81; H117 7.42 12.47 14.91; C118 5.01 11.87 17.92; H119 5.69 12.53 18.46; H120 3.99 12.04 18.26; H121 5.29 10.84 18.16; C122 4.49 13.91 15.74; H123 3.40 13.86 15.72; H124 4.77 14.58 16.56; H125 4.84 14.35 14.81; Cl126 3.22 10.53 15.96; C127 3.20 6.36 15.71; N128 4.62 6.64 15.90; C129 4.86 7.37 17.14; C130 5.41 5.40 15.86; H131 2.65 7.30 15.70; H132 3.05 5.86 14.75; H133 2.80 5.72 16.51; H134 5.92 7.61 17.22; H135 4.57 6.78 18.01; H136 4.29 8.30 17.12; H137 5.21 4.87 14.94; H138 5.16 4.75 16.71; H139 6.47 5.64 15.90", "the path's end": "Si81 5.08 12.29 12.81; O105 5.03 11.73 14.34; H109 3.90 10.34 14.94; Si113 5.92 12.32 15.66; C114 7.73 11.95 15.40; H115 8.31 12.36 16.23; H116 7.90 10.87 15.37; H117 8.12 12.38 14.48; C118 5.34 11.42 17.18; H119 5.93 11.77 18.03; H120 4.29 11.61 17.41; H121 5.48 10.34 17.10; C122 5.56 14.14 15.83; H123 4.48 14.32 15.84; H124 5.97 14.52 16.77; H125 5.99 14.73 15.02; Cl126 2.98 9.63 15.56; C127 3.62 5.78 15.68; N128 4.97 6.32 15.88; C129 5.07 7.00 17.17; C130 5.98 5.27 15.78; H131 2.89 6.59 15.74; H132 3.56 5.32 14.69; H133 3.38 5.02 16.44; H134 6.07 7.42 17.28; H135 4.90 6.30 18.01; H136 4.34 7.80 17.23; H137 5.87 4.75 14.83; H138 5.87 4.53 16.59; H139 6.97 5.70 15.83"}, "notes_on_the_results": {"doubts": ["Another proposed path, which might be lower, came to nothing in DFT. The path has a hump, at which no saddle was found."]}, "run_times": ["search for the step's paths with the learned potential PET-MAD and D3(BJ) (139 atoms): 10,126 s on 16 vCPUs (Intel Xeon).", "first guesses at the step's saddles with the learned potential PET-MAD and D3(BJ) (139 atoms): 472 s on 16 vCPUs (Intel Xeon).", "searches for saddles and their ends with a learned potential, and not DFT, 3 runs (139 atoms): 68 to 458 s each on one shared H100.", "turning groups about their bonds, with no energies: 3 s on 4 vCPUs (AMD EPYC).", "relaxations with a learned potential, and not DFT, 2 runs (124 to 139 atoms): 29 to 43 s each on one shared H100.", "checks of the proposed structures with the learned potential PET-MAD and D3(BJ), 2 runs (139 atoms): 58 to 362 s each on 8 vCPUs (AMD EPYC).", "r²SCAN+rVV10 relaxation in our DFT code, with the learned potential PET-MAD choosing the steps, 11 runs (112 to 139 atoms): 40 to 154 s each on 16 vCPUs (AMD EPYC, Intel Xeon).", "r²SCAN+rVV10 single point in our DFT code, with a search for lower electronic states, 14 runs (112 to 139 atoms): 43 to 215 s each on 16 vCPUs (AMD EPYC, Intel Xeon).", "r²SCAN+rVV10 relaxation of a molecule in our DFT code, with the learned potential PET-MAD choosing the steps, 3 runs (13 to 15 atoms): 17 to 35 s each on 8 vCPUs (AMD EPYC).", "r²SCAN+rVV10 single point of a molecule in our DFT code, with a search for lower electronic states, 3 runs (13 to 15 atoms): 23 to 43 s each on 8 vCPUs (AMD EPYC).", "r²SCAN+rVV10 search for saddles and their ends in our DFT code, with the learned potential PET-MAD choosing the steps (139 atoms): 4,202 s on 16 vCPUs (AMD EPYC).", "search for the lowest product with the learned potential PET-MAD and D3(BJ) (139 atoms): 484 s on 16 vCPUs (Intel Xeon).", "rev-vdW-DF2 single point in our DFT code, with a search for lower electronic states, 2 runs (112 to 124 atoms): 34 to 52 s each on 16 vCPUs (AMD EPYC).", "RPBE single point in our DFT code, with a search for lower electronic states, 2 runs (112 to 124 atoms): 29 to 38 s each on 16 vCPUs (AMD EPYC).", "HSE06-D3(BJ) single point in our DFT code, with a search for lower electronic states, 2 runs (112 to 124 atoms): 14 to 18 s each on one H200.", "ωB97M-V single point in our DFT code, with a search for lower electronic states, 2 runs (112 to 124 atoms): 29 to 31 s each on one H200.", "rev-vdW-DF2 single point of a molecule in our DFT code, with a search for lower electronic states, 3 runs (13 to 15 atoms): 24 to 42 s each on 8 vCPUs (AMD EPYC, Intel Xeon).", "RPBE single point of a molecule in our DFT code, with a search for lower electronic states, 3 runs (13 to 15 atoms): 12 to 22 s each on 8 vCPUs (AMD EPYC, Intel Xeon).", "HSE06-D3(BJ) single point of a molecule in our DFT code, with a search for lower electronic states, 3 runs (13 to 15 atoms): 30 to 42 s each on 8 vCPUs (AMD EPYC).", "ωB97M-V single point of a molecule in our DFT code, with a search for lower electronic states, 3 runs (13 to 15 atoms): 75 to 152 s each on 8 vCPUs (AMD EPYC, Intel Xeon).", "rev-vdW-DF2 single points on 4 structures in our DFT code, with a search for lower electronic states (139 atoms): 275 s on 16 vCPUs (AMD EPYC).", "RPBE single points on 4 structures in our DFT code, with a search for lower electronic states (139 atoms): 163 s on 16 vCPUs (Intel Xeon).", "HSE06-D3(BJ) single points on 4 structures in our DFT code, with a search for lower electronic states (139 atoms): 62 s on one H200.", "ωB97M-V single points on 4 structures in our DFT code, with a search for lower electronic states (139 atoms): 134 s on one H200.", "r²SCAN+rVV10 force constants by finite differences in our DFT code, 5 runs (112 to 139 atoms): 117 to 946 s each on 16 vCPUs (AMD EPYC).", "r²SCAN+rVV10 force constants by finite differences in our DFT code, 3 runs (13 to 15 atoms): 112 to 251 s each on 8 vCPUs (AMD EPYC, Intel Xeon).", "single points of a molecule or a capped cluster in HSE06-D3(BJ), ωB97M-V, r²SCAN+rVV10, in a triple-zeta basis, in our DFT code, 8 runs (6 to 33 atoms): 5 to 50 s each on 8 vCPUs (AMD EPYC).", "CCSD(T) of a molecule or a capped cluster in a triple-zeta basis, with MP2 in a quadruple-zeta one, in our DFT code, 4 runs (6 to 15 atoms): 7 to 58 s each on 8 vCPUs (AMD EPYC).", "CCSD(T) of a molecule or a capped cluster in a triple-zeta basis, with MP2 in a quadruple-zeta one, in our DFT code, 3 runs (33 atoms): 174 to 194 s each on 32 vCPUs (AMD EPYC).", "CCSD(T) of a molecule or a capped cluster in a triple-zeta basis, with MP2 in a quadruple-zeta one, in our DFT code (18 atoms): 49 s on 16 vCPUs (AMD EPYC)."]}